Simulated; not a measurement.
{"formula": "CsYBeF6", "space_group": "P2_1/m", "property": "band gap", "method": {"name": "HSE06, without phonons or spin–orbit coupling, but for the values that name the coupling", "program": "dft"}, "notes": ["HSE06's band edges were sought on its k-mesh, at points where the ground state's bands lie at or near their edges, and where its own levels pointed to a narrower gap. So a place that symmetry doesn't fix is usually taken from those bands, and is only rough.", "Coordinates of k are in the reciprocal axes of the conventional cell."], "values": {"band_gap_eV": 9.82, "gap_type": "indirect, but nearly direct", "valence_top_at": "near k = (0.44, 0.21, 0.09)", "conduction_bottom_at": "Γ", "least_direct_gap_eV": 9.84, "least_direct_gap_at": "Γ", "band_gap_with_spin_orbit_eV": 9.82}, "structure": {"cell": {"a": 6.595, "b": 5.892, "c": 7.535, "beta": 115.39}, "sites": [["Cs", "2e", 0.1084, 0.25, 0.2282], ["Y", "2e", 0.407, 0.25, 0.8237], ["Be", "2e", 0.7654, 0.25, 0.5298], ["F", "2e", 0.0164, 0.25, 0.6814], ["F", "2e", 0.624, 0.25, 0.6494], ["F", "4f", 0.2864, 0.5381, 0.604], ["F", "4f", 0.3163, 0.5003, 0.0073]], "relaxed_in": "r²SCAN", "starting_structure": "a guess, made by putting other elements into another crystal's structure, and relaxing or resizing it with learned potentials"}, "ground_state": {"method": "r²SCAN", "program": "dft", "energy_above_hull_meV_per_atom": 0, "band_gap_eV": 8.41, "magnetic_order": "none"}, "notes_on_the_results": {"notes": ["Spin–orbit coupling doesn't change the gap in r²SCAN on this structure, and so is taken not to change HSE06's."], "on_the_method": {"known_error": "In our tests on 19 halides to which it gave over 6 eV, HSE06 was 2 eV narrower than the measured gap on average."}}, "run_times": {"this_property": ["HSE06 single point with band energies (18 atoms, 24 k-points, bands at 6 k-points): 11 s on 16 vCPUs (AMD EPYC).", "r²SCAN+SOC single point with band energies (18 atoms, 36 k-points, with a search for the band edges over many further k-points): 10 s on 16 vCPUs (AMD EPYC).", "Together these used 5.6 vCPU-minutes.", "Of these, the runs added for a study of the band edges with spin–orbit coupling (methods run: r²SCAN+SOC) used 2.7 vCPU-minutes.", "A calculation may also rest on runs that weren't added for it."]}}